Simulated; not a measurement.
{"formula": "PtSnBi3", "space_group": "C2/m", "property": "electric field gradients and quadrupole couplings", "method": {"name": "r²SCAN+rVV10", "program": "dft", "known_error": "These runs use's own PAW data, which differ from the ground state's."}, "notes": ["Spin–orbit coupling is left out, which can move the gradients at and beside Pt, Sn and Bi. In our tests it moved some heavy elements' by next to nothing, and Bi's in Bi₂Se₃ by over half.", "We haven't compared a gradient at Pt with measurement, so the known error doesn't cover it."], "caution": "Some of these results are doubtful; see the notes after them.", "structure": {"cell": {"a": 10.541, "b": 8.575, "c": 6.986, "beta": 115.16}, "sites": [["Pt", "4i", 0.2058, 0, 0.0209], ["Sn", "4i", 0.0649, 0, 0.2614], ["Bi", "4i", 0.4819, 0, 0.7734], ["Bi", "8j", 0.1837, 0.2324, 0.7248]], "relaxed_in": "r²SCAN+rVV10", "starting_structure": "a calculated one from the Alexandria database"}, "values": {"sites": {"Pt": {"Vzz_1e21_V_per_m2": -4.49, "asymmetry": 0.71}, "Sn": {"Vzz_1e21_V_per_m2": 24.5, "asymmetry": 0.06}, "Bi1": {"Vzz_1e21_V_per_m2": 16.6, "asymmetry": 0.81, "Vzz_axis": "at 48° to its shortest bond (to Pt)", "isotope": "209Bi", "quadrupole_coupling_size_MHz": 169, "highest_NQR_line_MHz": 26.7}, "Bi2": {"Vzz_1e21_V_per_m2": -10.5, "asymmetry": 0.45, "Vzz_axis": "at 16° to its shortest bond (to Pt)", "isotope": "209Bi", "quadrupole_coupling_size_MHz": 107, "highest_NQR_line_MHz": 17.5}}}, "ground_state": {"method": "r²SCAN+rVV10", "program": "dft", "energy_above_hull_meV_per_atom": 153, "magnetic_order": "none"}, "notes_on_the_results": {"notes": ["The gradients are for atoms at rest. Vzz is the tensor's principal value of largest size. A coupling is the size of eQVzz/h, for the isotope's tabulated quadrupole moment Q (Stone, IAEA, INDC(NDS)-0833, 2021, and for Bi arXiv:2503.19488). A site's number counts its element's sites in the structure's order.", "By Löwdin's projections in the DFT code, Bi1's p orbital along the axis of Vzz holds 0.98 electrons, and the two across it 1.07 each on average; Bi2's p orbital along the axis of Vzz holds 1.03 electrons, and the two across it 1.01 each on average. These counts move charge from anions to cations, so they compare only between sites with like neighbours, and to about 0.03 electron. In our tests an imbalance of under 0.2 electron followed the gradient poorly.", "The gradient at Pt is what is left of large parts that cancel.", "At Pt and Sn, a coarser mesh of k-points may change the gradient by up to a quarter, or by 0.04 × 10²¹ V/m² where it is small.", "Where the asymmetry is near 1, Vzz's sign and axis say little.", "The remaining notes are on the crystal's structure and ground state.", "Spin–orbit coupling takes the ground state's density of states at the Fermi level from 0.29 to 0.37 per eV per atom."]}, "run_times": {"this_property": ["r²SCAN+rVV10 single point with electric field gradients (10 atoms, 1,440 k-points): 2.2 min on 16 vCPUs (Intel Xeon).", "r²SCAN+rVV10 single point with electric field gradients on a coarser k-mesh as a check (10 atoms, 704 k-points): 85 s on 4 vCPUs (Intel Xeon).", "r²SCAN+rVV10 single point (10 atoms, 324 k-points): 24 s on 16 vCPUs (Intel Xeon).", "Together these used 47 vCPU-minutes."]}}